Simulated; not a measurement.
{"series": "A monolayer of Ga₂S₃", "what_changes": "the biaxial strain", "about": "These values are gathered from the members' own records, and the series may have further members that aren't given here. A pair of members is compared in the methods that have both. The methods disagree on it if two put it in opposite orders, each by more than any stated margin, and it's otherwise too close to tell if one is within that margin. Signs are counted likewise. A percentage is null where the mean size is within the margin. Agreement between methods doesn't show that they're right.", "quantities": [{"quantity": "the size of the polarisation, in pC/m", "methods_and_checks": ["Plane-wave PAW DFT in VASP, for free-standing layers with static nuclei, each in its method's own structure. Any values in HSE06 or the RPA are instead single points on the r²SCAN+rVV10 structures. Each layer's type of structure is assumed, and it may never have been made in that form. The cell is hexagonal, with 5 atoms. In the polar form the planes are stacked as AbBcA from the bottom, so that the lower metal is fourfold and the upper one sixfold, and reversal swaps those. The polar shift is the middle anion's height over the metals' mean. A metal counts as sixfold if its second distance to that anion is under 1.38 times its first, unless both metals' are over 1.3 times and they have slid over 0.3 of the lattice constant from the stacking AbCaB. The barrier is the top of the path over the polar form, with that form's lattice held. Polarisations, energies and gaps weren't checked against measurements. r²SCAN+rVV10's polar displacements are 21% off those measured in bulk crystals."], "members": [{"member": "−4% strain", "r²SCAN+rVV10": 14.99, "r²SCAN": 14.88, "PBEsol": 13.75, "LDA": 14.0, "HSE06": 15.64}, {"member": "−2% strain", "r²SCAN+rVV10": 14.62, "r²SCAN": 14.46, "PBEsol": 13.47, "LDA": 13.76, "HSE06": 15.24}, {"member": "−1% strain", "r²SCAN+rVV10": 14.4, "r²SCAN": 14.23, "PBEsol": 13.3, "LDA": 13.61, "HSE06": 15.0}, {"member": "0% strain", "r²SCAN+rVV10": 14.13, "r²SCAN": 13.96, "PBEsol": 13.09, "LDA": 13.41, "HSE06": 14.72}, {"member": "+1% strain", "r²SCAN+rVV10": 13.87, "r²SCAN": 13.66, "PBEsol": 12.86, "LDA": 13.21, "HSE06": 14.45}, {"member": "+2% strain", "r²SCAN+rVV10": 13.59, "r²SCAN": 13.36, "PBEsol": 12.63, "LDA": 13.0, "HSE06": 14.16}, {"member": "+4% strain", "note": "In r²SCAN another form lies lower. In r²SCAN and HSE06 its path has a deeper well, and so a climb that is greater than the barrier.", "r²SCAN+rVV10": 12.96, "r²SCAN": 12.7, "PBEsol": 12.07, "LDA": 12.48, "HSE06": 13.51}], "agreement": {"margin": 0.1, "all methods": {"on_each_member's_sign": {"agree": 7, "disagree": 0}, "on_each_pair's_order": {"agree": 21, "disagree": 0}}, "r²SCAN against r²SCAN+rVV10": {"on_each_member's_sign": {"agree": 7, "disagree": 0}, "on_each_pair's_order": {"agree": 21, "disagree": 0}, "mean_difference": -0.187, "mean_absolute_difference_as_percent_of_the_mean_size": 1.3, "mean_absolute_difference_in_changes_between_members_as_percent_of_their_mean_size": 7.3}, "PBEsol against r²SCAN+rVV10": {"on_each_member's_sign": {"agree": 7, "disagree": 0}, "on_each_pair's_order": {"agree": 21, "disagree": 0}, "mean_difference": -1.06, "mean_absolute_difference_as_percent_of_the_mean_size": 7.5, "mean_absolute_difference_in_changes_between_members_as_percent_of_their_mean_size": 17.5}, "LDA against r²SCAN+rVV10": {"on_each_member's_sign": {"agree": 7, "disagree": 0}, "on_each_pair's_order": {"agree": 21, "disagree": 0}, "mean_difference": -0.727, "mean_absolute_difference_as_percent_of_the_mean_size": 5.2, "mean_absolute_difference_in_changes_between_members_as_percent_of_their_mean_size": 25.3}, "HSE06 against r²SCAN+rVV10": {"on_each_member's_sign": {"agree": 7, "disagree": 0}, "on_each_pair's_order": {"agree": 21, "disagree": 0}, "mean_difference": 0.594, "mean_absolute_difference_as_percent_of_the_mean_size": 4.2, "mean_absolute_difference_in_changes_between_members_as_percent_of_their_mean_size": 4.8}}}, {"quantity": "the barrier to uniform reversal with the lattice held, in meV per cell", "methods_and_checks": ["Plane-wave PAW DFT in VASP, for free-standing layers with static nuclei, each in its method's own structure. Any values in HSE06 or the RPA are instead single points on the r²SCAN+rVV10 structures. Each layer's type of structure is assumed, and it may never have been made in that form. The cell is hexagonal, with 5 atoms. In the polar form the planes are stacked as AbBcA from the bottom, so that the lower metal is fourfold and the upper one sixfold, and reversal swaps those. The polar shift is the middle anion's height over the metals' mean. A metal counts as sixfold if its second distance to that anion is under 1.38 times its first, unless both metals' are over 1.3 times and they have slid over 0.3 of the lattice constant from the stacking AbCaB. The barrier is the top of the path over the polar form, with that form's lattice held. Polarisations, energies and gaps weren't checked against measurements. r²SCAN+rVV10's polar displacements are 21% off those measured in bulk crystals."], "members": [{"member": "−4% strain", "r²SCAN+rVV10": 111.34, "r²SCAN": 142.15, "PBEsol": 57.51, "LDA": 56.76, "HSE06": 123.04}, {"member": "−2% strain", "r²SCAN+rVV10": 124.59, "r²SCAN": 112.93, "PBEsol": 99.86, "LDA": 92.71, "HSE06": 107.53}, {"member": "−1% strain", "r²SCAN+rVV10": 109.42, "r²SCAN": 95.19, "PBEsol": 117.88, "LDA": 112.32, "HSE06": 92.59}, {"member": "0% strain", "r²SCAN+rVV10": 92.32, "r²SCAN": 75.21, "PBEsol": 119.91, "LDA": 127.86, "HSE06": 75.04}, {"member": "+1% strain", "r²SCAN+rVV10": 72.99, "r²SCAN": 54.07, "PBEsol": 108.28, "LDA": 120.74, "HSE06": 55.21}, {"member": "+2% strain", "r²SCAN+rVV10": 53.07, "r²SCAN": 33.49, "PBEsol": 94.22, "LDA": 107.8, "HSE06": 34.59}, {"member": "+4% strain", "note": "In r²SCAN another form lies lower. In r²SCAN and HSE06 its path has a deeper well, and so a climb that is greater than the barrier.", "r²SCAN+rVV10": 22.39, "r²SCAN": 14.71, "PBEsol": 62.3, "LDA": 76.85, "HSE06": 11.42}], "agreement": {"margin": 0.5, "all methods": {"on_each_member's_sign": {"agree": 7, "disagree": 0}, "on_each_pair's_order": {"agree": 9, "disagree": 12}}, "r²SCAN against r²SCAN+rVV10": {"on_each_member's_sign": {"agree": 7, "disagree": 0}, "on_each_pair's_order": {"agree": 20, "disagree": 1}, "mean_difference": -8.34, "mean_absolute_difference_as_percent_of_the_mean_size": 20.5, "mean_absolute_difference_in_changes_between_members_as_percent_of_their_mean_size": 39.0}, "PBEsol against r²SCAN+rVV10": {"on_each_member's_sign": {"agree": 7, "disagree": 0}, "on_each_pair's_order": {"agree": 12, "disagree": 9}, "mean_difference": 10.5, "mean_absolute_difference_as_percent_of_the_mean_size": 39.4, "mean_absolute_difference_in_changes_between_members_as_percent_of_their_mean_size": 96.0}, "LDA against r²SCAN+rVV10": {"on_each_member's_sign": {"agree": 7, "disagree": 0}, "on_each_pair's_order": {"agree": 10, "disagree": 11}, "mean_difference": 15.6, "mean_absolute_difference_as_percent_of_the_mean_size": 48.1, "mean_absolute_difference_in_changes_between_members_as_percent_of_their_mean_size": 118.7}, "HSE06 against r²SCAN+rVV10": {"on_each_member's_sign": {"agree": 7, "disagree": 0}, "on_each_pair's_order": {"agree": 20, "disagree": 1}, "mean_difference": -12.4, "mean_absolute_difference_as_percent_of_the_mean_size": 18.8, "mean_absolute_difference_in_changes_between_members_as_percent_of_their_mean_size": 22.8}}}, {"quantity": "the energy with sixfold metals and the middle anion centred (AbCaB) over the polar form's, on that form's lattice, in meV per cell", "methods_and_checks": ["Plane-wave PAW DFT in VASP, for free-standing layers with static nuclei, each in its method's own structure. Any values in HSE06 or the RPA are instead single points on the r²SCAN+rVV10 structures. Each layer's type of structure is assumed, and it may never have been made in that form. The cell is hexagonal, with 5 atoms. In the polar form the planes are stacked as AbBcA from the bottom, so that the lower metal is fourfold and the upper one sixfold, and reversal swaps those. The polar shift is the middle anion's height over the metals' mean. A metal counts as sixfold if its second distance to that anion is under 1.38 times its first, unless both metals' are over 1.3 times and they have slid over 0.3 of the lattice constant from the stacking AbCaB. The barrier is the top of the path over the polar form, with that form's lattice held. Polarisations, energies and gaps weren't checked against measurements. r²SCAN+rVV10's polar displacements are 21% off those measured in bulk crystals."], "members": [{"member": "−4% strain", "r²SCAN+rVV10": 253.13, "r²SCAN": 301.43, "PBEsol": 165.62, "LDA": 152.52, "HSE06": 293.04}, {"member": "−2% strain", "r²SCAN+rVV10": 344.14, "r²SCAN": 394.39, "PBEsol": 251.19, "LDA": 236.9, "HSE06": 389.4}, {"member": "−1% strain", "r²SCAN+rVV10": 390.67, "r²SCAN": 441.8, "PBEsol": 295.1, "LDA": 280.26, "HSE06": 438.61}, {"member": "0% strain", "r²SCAN+rVV10": 437.73, "r²SCAN": 489.74, "PBEsol": 339.54, "LDA": 324.22, "HSE06": 488.29}, {"member": "+1% strain", "r²SCAN+rVV10": 485.25, "r²SCAN": 538.0, "PBEsol": 384.52, "LDA": 368.67, "HSE06": 538.55}, {"member": "+2% strain", "r²SCAN+rVV10": 533.0, "r²SCAN": 586.43, "PBEsol": 429.85, "LDA": 413.52, "HSE06": 589.27}, {"member": "+4% strain", "note": "In r²SCAN another form lies lower. In r²SCAN and HSE06 its path has a deeper well, and so a climb that is greater than the barrier.", "r²SCAN+rVV10": 628.8, "r²SCAN": 683.48, "PBEsol": 521.28, "LDA": 504.17, "HSE06": 691.5}], "agreement": {"margin": 0.5, "all methods": {"on_each_member's_sign": {"agree": 7, "disagree": 0}, "on_each_pair's_order": {"agree": 21, "disagree": 0}}, "r²SCAN against r²SCAN+rVV10": {"on_each_member's_sign": {"agree": 7, "disagree": 0}, "on_each_pair's_order": {"agree": 21, "disagree": 0}, "mean_difference": 51.8, "mean_absolute_difference_as_percent_of_the_mean_size": 11.8, "mean_absolute_difference_in_changes_between_members_as_percent_of_their_mean_size": 1.7}, "PBEsol against r²SCAN+rVV10": {"on_each_member's_sign": {"agree": 7, "disagree": 0}, "on_each_pair's_order": {"agree": 21, "disagree": 0}, "mean_difference": -97.9, "mean_absolute_difference_as_percent_of_the_mean_size": 22.3, "mean_absolute_difference_in_changes_between_members_as_percent_of_their_mean_size": 5.4}, "LDA against r²SCAN+rVV10": {"on_each_member's_sign": {"agree": 7, "disagree": 0}, "on_each_pair's_order": {"agree": 21, "disagree": 0}, "mean_difference": -113.0, "mean_absolute_difference_as_percent_of_the_mean_size": 25.8, "mean_absolute_difference_in_changes_between_members_as_percent_of_their_mean_size": 6.4}, "HSE06 against r²SCAN+rVV10": {"on_each_member's_sign": {"agree": 7, "disagree": 0}, "on_each_pair's_order": {"agree": 21, "disagree": 0}, "mean_difference": 50.8, "mean_absolute_difference_as_percent_of_the_mean_size": 11.6, "mean_absolute_difference_in_changes_between_members_as_percent_of_their_mean_size": 6.0}}}, {"quantity": "the polar shift, in Å", "methods_and_checks": ["Plane-wave PAW DFT in VASP, for free-standing layers with static nuclei, each in its method's own structure. Any values in HSE06 or the RPA are instead single points on the r²SCAN+rVV10 structures. Each layer's type of structure is assumed, and it may never have been made in that form. The cell is hexagonal, with 5 atoms. In the polar form the planes are stacked as AbBcA from the bottom, so that the lower metal is fourfold and the upper one sixfold, and reversal swaps those. The polar shift is the middle anion's height over the metals' mean. A metal counts as sixfold if its second distance to that anion is under 1.38 times its first, unless both metals' are over 1.3 times and they have slid over 0.3 of the lattice constant from the stacking AbCaB. The barrier is the top of the path over the polar form, with that form's lattice held. Polarisations, energies and gaps weren't checked against measurements. r²SCAN+rVV10's polar displacements are 21% off those measured in bulk crystals."], "members": [{"member": "−4% strain", "r²SCAN+rVV10": 0.308, "r²SCAN": 0.308, "PBEsol": 0.318, "LDA": 0.318}, {"member": "−2% strain", "r²SCAN+rVV10": 0.315, "r²SCAN": 0.315, "PBEsol": 0.327, "LDA": 0.326}, {"member": "−1% strain", "r²SCAN+rVV10": 0.319, "r²SCAN": 0.319, "PBEsol": 0.331, "LDA": 0.331}, {"member": "0% strain", "r²SCAN+rVV10": 0.323, "r²SCAN": 0.323, "PBEsol": 0.335, "LDA": 0.335}, {"member": "+1% strain", "r²SCAN+rVV10": 0.327, "r²SCAN": 0.327, "PBEsol": 0.34, "LDA": 0.339}, {"member": "+2% strain", "r²SCAN+rVV10": 0.331, "r²SCAN": 0.331, "PBEsol": 0.344, "LDA": 0.344}, {"member": "+4% strain", "note": "In r²SCAN another form lies lower. In r²SCAN and HSE06 its path has a deeper well, and so a climb that is greater than the barrier.", "r²SCAN+rVV10": 0.339, "r²SCAN": 0.339, "PBEsol": 0.354, "LDA": 0.354}], "agreement": {"margin": 0.01, "all methods": {"on_each_member's_sign": {"agree": 7, "disagree": 0}, "on_each_pair's_order": {"agree": 12, "disagree": 0, "too_close_to_tell": 9}}, "r²SCAN against r²SCAN+rVV10": {"on_each_member's_sign": {"agree": 7, "disagree": 0}, "on_each_pair's_order": {"agree": 12, "disagree": 0, "too_close_to_tell": 9}, "mean_difference": 0.0, "mean_absolute_difference_as_percent_of_the_mean_size": 0.0, "mean_absolute_difference_in_changes_between_members_as_percent_of_their_mean_size": 0.0}, "PBEsol against r²SCAN+rVV10": {"on_each_member's_sign": {"agree": 7, "disagree": 0}, "on_each_pair's_order": {"agree": 12, "disagree": 0, "too_close_to_tell": 9}, "mean_difference": 0.0124, "mean_absolute_difference_as_percent_of_the_mean_size": 3.8, "mean_absolute_difference_in_changes_between_members_as_percent_of_their_mean_size": 13.5}, "LDA against r²SCAN+rVV10": {"on_each_member's_sign": {"agree": 7, "disagree": 0}, "on_each_pair's_order": {"agree": 12, "disagree": 0, "too_close_to_tell": 9}, "mean_difference": 0.0121, "mean_absolute_difference_as_percent_of_the_mean_size": 3.8, "mean_absolute_difference_in_changes_between_members_as_percent_of_their_mean_size": 14.3}}}, {"quantity": "the gap, in eV", "methods_and_checks": ["Plane-wave PAW DFT in VASP, for free-standing layers with static nuclei, each in its method's own structure. Any values in HSE06 or the RPA are instead single points on the r²SCAN+rVV10 structures. Each layer's type of structure is assumed, and it may never have been made in that form. The cell is hexagonal, with 5 atoms. In the polar form the planes are stacked as AbBcA from the bottom, so that the lower metal is fourfold and the upper one sixfold, and reversal swaps those. The polar shift is the middle anion's height over the metals' mean. A metal counts as sixfold if its second distance to that anion is under 1.38 times its first, unless both metals' are over 1.3 times and they have slid over 0.3 of the lattice constant from the stacking AbCaB. The barrier is the top of the path over the polar form, with that form's lattice held. Polarisations, energies and gaps weren't checked against measurements. r²SCAN+rVV10's polar displacements are 21% off those measured in bulk crystals."], "members": [{"member": "−4% strain", "r²SCAN+rVV10": 1.966, "r²SCAN": 2.007, "PBEsol": 1.541, "PBEsol with spin–orbit coupling": 1.54, "LDA": 1.457, "HSE06": 2.532}, {"member": "−2% strain", "r²SCAN+rVV10": 2.092, "r²SCAN": 2.123, "PBEsol": 1.668, "PBEsol with spin–orbit coupling": 1.667, "LDA": 1.59, "HSE06": 2.664}, {"member": "−1% strain", "r²SCAN+rVV10": 2.14, "r²SCAN": 2.169, "PBEsol": 1.719, "PBEsol with spin–orbit coupling": 1.718, "LDA": 1.642, "HSE06": 2.714}, {"member": "0% strain", "r²SCAN+rVV10": 2.18, "r²SCAN": 2.205, "PBEsol": 1.75, "PBEsol with spin–orbit coupling": 1.75, "LDA": 1.687, "HSE06": 2.755}, {"member": "+1% strain", "r²SCAN+rVV10": 2.172, "r²SCAN": 2.137, "PBEsol": 1.662, "PBEsol with spin–orbit coupling": 1.661, "LDA": 1.663, "HSE06": 2.679}, {"member": "+2% strain", "r²SCAN+rVV10": 2.065, "r²SCAN": 2.029, "PBEsol": 1.567, "PBEsol with spin–orbit coupling": 1.566, "LDA": 1.565, "HSE06": 2.571}, {"member": "+4% strain", "note": "In r²SCAN another form lies lower. In r²SCAN and HSE06 its path has a deeper well, and so a climb that is greater than the barrier.", "r²SCAN+rVV10": 1.847, "r²SCAN": 1.81, "PBEsol": 1.377, "PBEsol with spin–orbit coupling": 1.376, "LDA": 1.368, "HSE06": 2.347}], "agreement": {"margin": 0.02, "all methods": {"on_each_member's_sign": {"agree": 7, "disagree": 0}, "on_each_pair's_order": {"agree": 18, "disagree": 1, "too_close_to_tell": 2}}, "r²SCAN against r²SCAN+rVV10": {"on_each_member's_sign": {"agree": 7, "disagree": 0}, "on_each_pair's_order": {"agree": 18, "disagree": 1, "too_close_to_tell": 2}, "mean_difference": 0.00257, "mean_absolute_difference_as_percent_of_the_mean_size": 1.6, "mean_absolute_difference_in_changes_between_members_as_percent_of_their_mean_size": 29.1}, "PBEsol against r²SCAN+rVV10": {"on_each_member's_sign": {"agree": 7, "disagree": 0}, "on_each_pair's_order": {"agree": 18, "disagree": 1, "too_close_to_tell": 2}, "mean_difference": -0.454, "mean_absolute_difference_as_percent_of_the_mean_size": 22.0, "mean_absolute_difference_in_changes_between_members_as_percent_of_their_mean_size": 31.0}, "PBEsol with spin–orbit coupling against r²SCAN+rVV10": {"on_each_member's_sign": {"agree": 7, "disagree": 0}, "on_each_pair's_order": {"agree": 18, "disagree": 1, "too_close_to_tell": 2}, "mean_difference": -0.455, "mean_absolute_difference_as_percent_of_the_mean_size": 22.0, "mean_absolute_difference_in_changes_between_members_as_percent_of_their_mean_size": 31.0}, "LDA against r²SCAN+rVV10": {"on_each_member's_sign": {"agree": 7, "disagree": 0}, "on_each_pair's_order": {"agree": 20, "disagree": 0, "too_close_to_tell": 1}, "mean_difference": -0.499, "mean_absolute_difference_as_percent_of_the_mean_size": 24.1, "mean_absolute_difference_in_changes_between_members_as_percent_of_their_mean_size": 8.5}, "HSE06 against r²SCAN+rVV10": {"on_each_member's_sign": {"agree": 7, "disagree": 0}, "on_each_pair's_order": {"agree": 18, "disagree": 1, "too_close_to_tell": 2}, "mean_difference": 0.543, "mean_absolute_difference_as_percent_of_the_mean_size": 26.3, "mean_absolute_difference_in_changes_between_members_as_percent_of_their_mean_size": 28.7}}}]}